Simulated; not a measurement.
{"material": "amorphous As₁₆Se₇₈Te₆", "family": "selector and phase-change alloys", "design": {"base": "Se", "second": "As", "second_percent": 16, "third": "Te", "third_percent": 6, "fourth": null, "fourth_percent": 0}, "nominal_atomic_percent": {"As": 16.0, "Se": 78.0, "Te": 6.0}, "method": "A learned potential (a NEP) cooled 6 melts of about 100 atoms (starting temperature 1200 K) at 0.7 K/ps, under 0.3 GPa, and another, PET-MAD, annealed them. r²SCAN+rVV10 then relaxed each glass's atoms and volume at 0 K. The melts were cooled under a load, which was chosen to bring six trial glasses near their measured densities. So fast a quench leaves more disorder than a real glass has, and the composition may really crystallise or unmix. The cells were relaxed in r²SCAN+rVV10 at one k-point, without spin, first by VASP and then more tightly by our DFT code, which moved a cell's atoms by up to 1.34 Å. The density, the neighbours, the spectrum and HSE06's levels are our DFT code's, of the cells as it left them. The moduli, the formation energy and any dielectric constant are VASP's, of the cells as VASP had left them. A cell counts as relaxed if no force is over 0.15 eV/Å. A learned potential proposes how the ions follow a strain or a field, and directions in which it slides are pinned. That can leave one cell's modulus a fifth too high. The moduli are Voigt's averages, an upper bound. Neighbours are counted within 0.4 Å of the sum of their covalent radii but not across four-membered rings, and their means are over the atoms. The mean bond length averages each kind of bond's median. The formation energy is from the elements' crystals and molecules, whose runs had their own cutoff and k-meshes, with no correction. The electrons' responses are plain r²SCAN's. The spectrum is our DFT code's, of independent electrons on a 2×2×2 mesh, with the empty bands raised by HSE06's shift. Tauc's line is fitted where α is 100,000 to 400,000 per cm. The index is at 1550 nm, from that spectrum alone. The index leaves out the defects' absorption, below the Tauc gap or under 0.25 eV in r²SCAN. From that cut up to the foot of the range of Tauc's fit, or to 0.2 eV above the cut if that is higher, ε₂ is capped by a curve of Tauc's form, (1 − cut/E)², which is scaled to meet the spectrum there, so that ε₂ falls to zero with no step. That shape is a choice. The index's standard error holds the cut and the cap still. A nearly gapless cell's index can be a fifth from the others'. The gap between a cell's HSE06 levels is left out where its gap at Γ in r²SCAN+rVV10 is under 0.25 eV, as such a cell may have a lower state with spin. In plain r²SCAN the mean gap of the cells whose HSE06 gaps are given is 1.04 eV at Γ, but 0.95 eV on the spectrum's mesh, so a gap at Γ can overstate a cell's band gap.", "check_against_measurements": {"summary": "Against measurements on chalcogenide films and glasses, this method's mean error, and its root-mean-square error in a change, were: density 3% low and 4% (32 cases, and 1 with no value); Young's modulus 14% low and 20% (32 cases); index 7% high and 11% (18 cases); dielectric constant κ 4% high and 24% (8 cases, and 2 with no value); Tauc gap 22% low and 29% (27 cases). Over amorphous materials of all sorts, they were 1% high and 2% for 50 bond lengths, and 1% high and 13% for 53 coordination numbers. Between like materials the Tauc gap did no better than predicting no change. There were too few cases to judge dielectric constant κ. No formation energy or thermal conductivity was compared. The check didn't have the cap on the spectrum, or our DFT code's relaxation, spectra and levels, so the errors with those are untested.", "properties": {"density": {"bar": "met", "least_change_taken_as_resolved": "10%"}, "Young's modulus": {"bar": "missed, with an error in a change of 20%, against a bar of 13% and 44% for predicting no change", "least_change_taken_as_resolved": "22%"}, "refractive index": {"bar": "missed, with an error in a change of 11%, against a bar of 3.5% and 22% for predicting no change", "least_change_taken_as_resolved": "13%"}, "mean bond length": {"bar": "missed, with an error in a change of 2.7% among films, against a bar of 2% and 22% for predicting no change", "least_change_taken_as_resolved": "4%"}, "mean coordination number": {"bar": "missed, with an error in a change of 13% (15% among films), against a bar of 10% and 69% for predicting no change", "least_change_taken_as_resolved": "17%"}}, "failed": {"Tauc gap, between like materials": "an error in a change of 29%, against a bar of 9% and 24% for predicting no change"}}, "density_g_per_cm3": {"mean": 4.417, "standard_error": 0.019, "cells": 5}, "youngs_modulus_gpa": null, "refractive_index": {"mean": 2.872, "standard_error": 0.028, "cells": 5}, "tauc_gap_ev": {"mean": 1.333, "standard_error": 0.047, "cells": 5}, "mean_coordination": {"mean": 2.184, "standard_error": 0.016, "cells": 5}, "mean_bond_length_angstrom": {"mean": 2.418, "standard_error": 0.004, "cells": 5}, "formation_energy_ev_per_atom": {"mean": 0.049, "standard_error": 0.002, "cells": 5}, "reuss_lower_bound_on_youngs_modulus_gpa": null, "neighbours": {"As": {"As": {"number": 0.025, "median_distance_angstrom": 2.493}, "Se": {"number": 2.938, "median_distance_angstrom": 2.425}, "Te": {"number": 0.038, "median_distance_angstrom": 2.653}}, "Se": {"As": {"number": 0.603, "median_distance_angstrom": 2.425}, "Se": {"number": 1.231, "median_distance_angstrom": 2.359}, "Te": {"number": 0.169, "median_distance_angstrom": 2.587}}, "Te": {"As": {"number": 0.1, "median_distance_angstrom": 2.653}, "Se": {"number": 2.2, "median_distance_angstrom": 2.587}, "Te": {"number": 0.067, "median_distance_angstrom": 2.8}}}, "spectrum": {"note": "Near and below the gap it includes the defect states that so fast a quench leaves. There one cell's transition can dominate, and so coarse a mesh can exaggerate it. Points that those lowest transitions dominate are left out.", "photon_energy_ev": [0.3, 1.3, 1.8, 2.3, 2.8, 3.3, 3.8, 4.3], "epsilon_2": [0.0, 0.19, 1.688, 5.246, 7.91, 8.977, 9.18, 8.832]}, "each_cells_hse06_gap_between_levels_at_gamma_ev": [1.439, 1.53, null, 1.666, 1.451], "hse06_shift_of_the_spectrum_ev": 0.497, "each_cells_refractive_index": [2.955, 2.854, 2.82, 2.812, 2.914], "notes_on_the_results": {"why_null": "Values of youngs_modulus_gpa and reuss_lower_bound_on_youngs_modulus_gpa that aren't known to be sound are left out.", "remarks": ["Cell 1 gave no relaxation. The relaxation stalled.", "Cell 3 gave no response to a field. As VASP had left it, its gap in r²SCAN is under 0.25 eV, which is too narrow for a finite field.", "Cell 4 gave no response to a field. As VASP had left it, its gap in r²SCAN is under 0.25 eV, which is too narrow for a finite field.", "HSE06's highest filled and lowest empty levels at Γ may be a defect's.", "HSE06's shift is how much further apart it puts the six levels on each side of the gap, on average, than r²SCAN does.", "Tauc's line is fitted to the cells' mean r²SCAN spectrum of independent electrons, raised by HSE06's shift, where α is 100,000 to 400,000 cm⁻¹.", "The cells that have a spectrum have a mean density of 4.417 g/cm³.", "The index depends on the place and the shape of its cut. With a linear ramp from 0.2 eV below the cut to 0.2 eV above it, in place of the cap, it would be 2.876."]}, "run_times": ["melt and quench on a learned NEP in LAMMPS, and an anneal on PET-MAD-S 1.6, 6 runs (100 atoms): 822 to 1,142 s each on 4 vCPUs (AMD EPYC, Intel Xeon).", "r²SCAN+rVV10 relaxation in our DFT code, 5 runs (100 atoms): 104 to 261 s each on 8 vCPUs (AMD EPYC).", "r²SCAN optical spectrum and HSE06 levels in our DFT code, 5 runs (100 atoms): 134 to 209 s each on 16 vCPUs (AMD EPYC, Intel Xeon)."]}